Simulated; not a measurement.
{"formula": "La2Pt3In4", "space_group": "Pnma", "property": "electric field gradients and quadrupole couplings", "method": {"name": "r²SCAN", "program": "dft", "known_error": "These runs use's own PAW data, which differ from the ground state's."}, "notes": ["The gradients are for atoms at rest. Vzz is the tensor's principal value of largest size. A coupling is the size of eQVzz/h, for the isotope's tabulated quadrupole moment Q (Stone, IAEA, INDC(NDS)-0833, 2021). A site's number counts its element's sites in the structure's order.", "Spin–orbit coupling is left out, which can move the gradients at and beside Pt and In. In our tests it moved some heavy elements' by next to nothing, and Bi's in Bi₂Se₃ by over half."], "caution": "Some of these results are doubtful; see the notes after them.", "structure": {"cell": {"a": 21.623, "b": 4.465, "c": 8.566}, "sites": [["La", "4c", 0.1164, 0.25, 0.1262], ["La", "4c", 0.1424, 0.25, 0.6163], ["Pt", "4c", 0.2478, 0.25, 0.1191], ["Pt", "4c", 0.4145, 0.25, 0.8803], ["Pt", "4c", 0.4215, 0.25, 0.3741], ["In", "4c", 0.0029, 0.25, 0.8624], ["In", "4c", 0.2907, 0.25, 0.815], ["In", "4c", 0.2957, 0.25, 0.4213], ["In", "4c", 0.4995, 0.25, 0.116]], "relaxed_in": "r²SCAN", "starting_structure": "a guess, made by putting other elements into another crystal's structure, and relaxing or resizing it with learned potentials"}, "values": {"sites": {"La1": {"Vzz_1e21_V_per_m2": 11.3, "asymmetry": 0.18, "isotope": "139La", "quadrupole_coupling_size_MHz": 56.4, "highest_NQR_line_MHz": 12.0}, "La2": {"Vzz_1e21_V_per_m2": -8.51, "asymmetry": 0.31, "isotope": "139La", "quadrupole_coupling_size_MHz": 42.4, "highest_NQR_line_MHz": 9.0}, "Pt1": {"Vzz_1e21_V_per_m2": 38.1, "asymmetry": 0.06, "Vzz_axis": "along a (towards a neighbouring La)"}, "Pt2": {"Vzz_1e21_V_per_m2": -17.4, "asymmetry": 0.8, "Vzz_axis": "towards a neighbouring In"}, "Pt3": {"Vzz_1e21_V_per_m2": 10.6, "asymmetry": 0.96, "Vzz_axis": "at 84° to its shortest bond (to In)"}, "In1": {"Vzz_1e21_V_per_m2": 9.13, "asymmetry": 0.71, "isotope": "115In", "quadrupole_coupling_size_MHz": 171, "highest_NQR_line_MHz": 27.2}, "In2": {"Vzz_1e21_V_per_m2": 5.26, "asymmetry": 0.96, "isotope": "115In", "quadrupole_coupling_size_MHz": 98.2, "highest_NQR_line_MHz": 15.1}, "In3": {"Vzz_1e21_V_per_m2": -4.77, "asymmetry": 0.87, "isotope": "115In", "quadrupole_coupling_size_MHz": 89.0, "highest_NQR_line_MHz": 13.9}, "In4": {"Vzz_1e21_V_per_m2": -8.21, "asymmetry": 0.33, "isotope": "115In", "quadrupole_coupling_size_MHz": 153, "highest_NQR_line_MHz": 25.3}}}, "ground_state": {"method": "r²SCAN", "program": "dft", "energy_above_hull_meV_per_atom": 0, "magnetic_order": "none"}, "notes_on_the_results": {"notes": ["At Pt3, a coarser mesh of k-points changes the gradient by 8%.", "By Löwdin's projections in the DFT code, Pt1's d orbitals hold 9.05 electrons, and dxy + dx²−y² − (dxz + dyz)/2 − dz² is −0.03, with z along the axis of Vzz; Pt2's d orbitals hold 9.06 electrons, and dxy + dx²−y² − (dxz + dyz)/2 − dz² is 0.00, with z along the axis of Vzz; Pt3's d orbitals hold 9.07 electrons, and dxy + dx²−y² − (dxz + dyz)/2 − dz² is −0.02, with z along the axis of Vzz. These counts move charge from anions to cations, so they compare only between sites with like neighbours, and to about 0.03 electron. A positive imbalance makes Vzz more positive, but uneven p orbitals, which aren't counted, often outweigh it.", "The gradient at Pt1, Pt2 and Pt3 is what is left of large parts that cancel.", "At La1, La2, In1, In2, In3 and In4, a coarser mesh of k-points may change the gradient by up to a quarter, or by 0.04 × 10²¹ V/m² where it is small.", "We haven't compared a gradient at Pt1, Pt2 and Pt3 with measurement, so the known error doesn't cover it.", "Where the asymmetry is near 1, Vzz's sign and axis say little."]}, "run_times": {"this_property": ["r²SCAN single point with electric field gradients (36 atoms, 120 k-points): 27 s on 16 vCPUs (AMD EPYC).", "r²SCAN single point with electric field gradients on a coarser k-mesh as a check (36 atoms, 64 k-points): 1.7 min on 4 vCPUs (Intel Xeon).", "r²SCAN single point (36 atoms, 120 k-points): 2.0 min on 16 vCPUs (Intel Xeon).", "Together these used 46 vCPU-minutes."]}}